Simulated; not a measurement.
{"step": "Si3H8* → SiH3SiH2SiH2* + H*", "covered_by": "F*, 18 in the cell, or 14.5 a nm²", "face": "tetragonal WSi₂(112)", "about": "Part of a network of reactions for the thermal atomic layer deposition of WSi2 on itself. The slab was cut from the crystal at rev-vdW-DF2's lattice (a = 3.226, c = 7.858 Å), and is 8.4 Å thick, with its lowest 57% of atoms held and Si outermost. In rev-vdW-DF2 it had the lowest surface energy of 19 endings of 9 low-index faces that aren't polar, each in its smallest cell, at chemical potentials midway between those of the film's equilibria with its two neighbouring solids. In rev-vdW-DF2's tests of this slab with Cl, CO and an adatom, a finer k-mesh than the energies' moved an energy of adsorption by up to 0.005 eV (0.3%), a wider cell (where the site was the same) by 0.04 eV (2.4%), and more held layers by 0.09 eV (5.5%), where the percentages are of those energies' mean size. Its outer atoms shift off their symmetric places, in patterns that lie within 0.02 eV a cell of one another. The film is taken to be this form of the crystal, though it may grow in another, or be amorphous.", "method": "Plane-wave PAW DFT in our DFT code. rev-vdW-DF2 made the structures and vibrations, from starts that learned potentials proposed, and r²SCAN+rVV10, optB88-vdW and RPBE are single points on those structures. optB88-vdW is close kin to rev-vdW-DF2, so their agreement shows little. RPBE has no dispersion, so it binds large fragments too weakly, to the slab and to each other. A star marks what is adsorbed. Energies are electronic, with no zero-point energy unless they say so. PET-MAD ran with D3 dispersion. The slab is W24Si60, with its lowest 48 atoms held, in a cell of 1.24 nm² by 27.5 Å, with a dipole correction. Its k-mesh is 2×2 shifted for structures and 3×3 for energies, which are extrapolated from a Gaussian smearing of 0.2 eV. Each energy had a search for lower electronic states. rev-vdW-DF2's also tested for a magnet, and the other methods have spin only where it found one. In a bond or a structure the slab's atoms are marked (s) and the layer's (l), and z is from the slab's highest atom under the layer alone. Atoms count as bonded within 1.22 times the sum of their covalent radii plus 0.1 Å, and hollows of different stacking aren't told apart. Wavenumbers are with the slab held still, so by the reduced mass the stretch of a bond to one of its atoms is too low, by up to about half where that atom is much the lighter. The layer is held still too, so the stretch of a heavy atom's bond to one of its light atoms can be several times too low. The layer's copies are spectators, and whatever the equation names is added to them. Every structure has that same count, which stay whole on the slab but are arranged anew, and its energy is taken against the layer alone, as its own search arranged it, which needn't be the lowest way. What is added can squeeze the spectators into the rest of a small cell, which can cost more than on a wide face at this coverage. Only a metal atom that is added, bare or in a complex, may bond to spectators, and not if one of its ligands is their like. Any other bond to one counts as another species, and so as another step. Whether such a layer would form, or last at a process's temperature, isn't tested here. Each reactant and product is at its lowest found, in a cell of its own with the whole layer. But Si3H8* was sought by landing the free molecule, so a lower form may lie behind a barrier. A path may pass through such a form, and the values still count from the given one.", "the_layer_alone_in_rev-vdW-DF2": {"copies_by_their_bonds": {"F to 1 Si": 12, "F to 1 Si and 1 W": 4, "F to 2 Si": 2}, "it_rebuilds_the_face": "It moves atoms of the slab by up to about 1.5 Å."}, "search": "The learned potential PET-MAD began 18 scans and 40 guesses with the bonds half made, tried tops in 112 further arrangements of the spectators, and refined the lowest. DFT tried 1 of its lowest paths, and a lower one may exist. Moves between sites, of the spectators too, are taken to be faster than the step.", "known_errors": ["Against 15 barriers of small molecules on Ru, Rh, Ir and NiAl, derived from measurements (three are those of functionals that match molecular beams, one of them RPBE), the mean absolute error was 0.41 eV (46% of the mean size) in rev-vdW-DF2, 0.50 (55%) in r²SCAN+rVV10, 0.35 (39%) in optB88-vdW and 0.16 (18%) in RPBE. On average rev-vdW-DF2 put the 7 from the gas 0.56 eV (77%) too low, the 5 splittings on the surface 0.29 eV (31%) too low and the 3 recombinations 0.28 eV (22%) too high. In rev-vdW-DF2, 29 differences between them of over 0.2 eV (0.87 on average) were 58% off, and 86% had the right sign. So rev-vdW-DF2 missed our pass mark (0.2 eV and 25%, with differences under 50% off and 85% right in sign). RPBE met it. Trends between faces are barely tested. No measured case had a halogen, a precursor or a large ligand, or was on Mo or a silicide.", "That check is of clean faces. Among spectators only two values were checked, water's binding among O on Ru and CO's barrier to burning among O on Rh (with 0.44 of a layer, against the measured 0.5), and the mean absolute error was 0.18 eV (20% of the mean size) in rev-vdW-DF2, 0.33 (37%) in r²SCAN+rVV10, 0.18 (21%) in optB88-vdW and 0.27 (30%) in RPBE. These are too few for a pass.", "A lower arrangement may exist. A fragment that is no step's reactant has seldom had such a start.", "Of 161 random states and tops on covered faces, a search twice as long from another seed found one lower by over 0.1 eV for 29 (18%), by 1.12 eV at most, and only a higher one for 25. It found one for 1 of the 2 that had none.", "In 14 random cases with no spin in the narrower cells, VASP's r²SCAN+rVV10 gave the saddles' heights over their two ends within 0.008 eV of this program's on average (1.0% of their mean size), and 0.04 eV at worst."], "outcome": "The top is a saddle that was converged on DFT's forces, with a negative curvature along its mode. DFT relaxations from its two sides gave the structures before and after it. Those could stop at 0.05 eV/Å, so either may be a shelf and no true minimum.", "top_above_the_reactants_eV": {"covered": {"r²SCAN+rVV10": 1.64, "optB88-vdW": 1.76, "RPBE": 2.32}, "clean": {"rev-vdW-DF2": 0.26, "r²SCAN+rVV10": 0.27, "optB88-vdW": 0.35, "RPBE": 0.42}}, "top_above_the_free_molecule_eV": {"covered": {"r²SCAN+rVV10": 1.23, "optB88-vdW": 1.2, "RPBE": 2.62, "signs": "agree"}, "clean": {"rev-vdW-DF2": -0.28, "r²SCAN+rVV10": -0.25, "optB88-vdW": -0.28, "RPBE": 0.7}}, "top_above_the_products_eV": {"covered": {"r²SCAN+rVV10": 1.99, "optB88-vdW": 1.85, "RPBE": 1.83}, "clean": {"rev-vdW-DF2": 1.52, "r²SCAN+rVV10": 1.72, "optB88-vdW": 1.59}}, "reaction_energy_eV": {"covered": {"r²SCAN+rVV10": -0.35, "optB88-vdW": -0.1, "RPBE": 0.49, "signs": "differ, but only by RPBE's"}, "clean": {"rev-vdW-DF2": -1.26, "r²SCAN+rVV10": -1.45, "optB88-vdW": -1.23, "RPBE": -1.23}}, "rise_of_the_top_from_the_clean_face_eV": {"r²SCAN+rVV10": 1.48, "optB88-vdW": 1.48, "RPBE": 1.92, "signs": "agree"}, "rates": {"about": "By transition-state theory, at kT/h over the highest in free energy of the top and the two sides, with no tunnelling, diffusion or count of equivalent paths. Where two fragments meet, a constant is per site, and is to be multiplied by both coverages. The adsorbate's atoms vibrate harmonically on a rigid slab, with imaginary modes and those under 50 cm⁻¹ raised to that, which understates the entropy of what is loosely bound. They leave out the layer's own vibrations and the entropy of its arrangements.", "°C": [200, 300, 400], "forward": {"rev-vdW-DF2_zero_point_change_to_the_top_eV": -0.07, "rev-vdW-DF2_prefactor_over_the_top_at_300_°C_per_s": "9.4e+11", "log10_rate_constant_per_s": {"rev-vdW-DF2": [-4.9, -1.9, 0.2], "r²SCAN+rVV10": [-4.8, -1.8, 0.2], "optB88-vdW": [-6.0, -2.8, -0.6], "RPBE": [-12.0, -7.8, -4.8], "range": [7.2, 6.0, 5.0], "range_without_RPBE": [1.2, 1.0, 0.8]}}, "backward": {"rev-vdW-DF2_zero_point_change_to_the_top_eV": -0.08, "rev-vdW-DF2_prefactor_over_the_top_at_300_°C_per_s": "2.3e+13", "log10_rate_constant_per_s": {"rev-vdW-DF2": [-4.9, -1.7, 0.6], "r²SCAN+rVV10": [-7.1, -3.5, -0.9], "optB88-vdW": [-5.7, -2.3, 0.1], "RPBE": [-5.4, -2.1, 0.3], "range": [2.2, 1.8, 1.5], "range_without_RPBE": [2.2, 1.8, 1.5]}}, "from_the_gas": {"about": "Of an ideal gas that is trapped at every collision, and then either leaves or takes this step, on 15 sites a nm². It assumes a free way to where the path begins, which may be a ready hole in the layer, so the real chance may be orders of magnitude lower.", "collisions_per_site_and_s_at_10_Pa": [8400.0, 7600.0, 7000.0], "log10_chance_per_collision_if_the_way_in_is_free": {"rev-vdW-DF2": [-18.2, -15.7, -13.9], "r²SCAN+rVV10": [-17.7, -15.3, -13.6], "optB88-vdW": [-17.4, -15.0, -13.3], "RPBE": [-32.5, -27.5, -24.0], "range": [15.1, 12.5, 10.7], "range_without_RPBE": [0.8, 0.7, 0.6]}}}, "in_rev-vdW-DF2": {"apart": {"Si3H8*": "it lies clear of the slab", "H*": "H to 1 Si and 1 W", "SiH3SiH2SiH2*": "Si to 1 Si"}, "along_the_path": {"before": {"eV_against_the_top_on_the_structures_mesh": -0.94, "parting_Si1–H3_Å": 1.58, "bonded": "H to 1 Si"}, "top": {"eV_against_the_top_on_the_structures_mesh": 0.0, "parting_Si1–H3_Å": 1.82, "bonded": "Si to 1 Si; H to 1 Si"}, "after": {"eV_against_the_top_on_the_structures_mesh": -0.97, "parting_Si1–H3_Å": 2.7, "bonded": "Si to 1 Si; H to 1 Si and 1 W"}}, "at_the_top": {"bonds_to_the_slab_Å": {"Si1–Si(s)": [2.68], "H3–Si(s)": [1.61]}, "own_bonds_Å": {"Si1–H2": 1.5, "Si1–H3": 1.82, "Si1–H4": 1.49, "Si1–Si5": 2.35, "Si5–H6": 1.5, "Si5–H7": 1.49, "Si5–Si8": 2.35, "Si8–H9": 1.49, "Si8–H10": 1.49, "Si8–H11": 1.49}, "bader_charge_e": -0.03, "bader_charges_e": {"Si1": 1.32, "Si5": 1.42, "Si8": 2.12}, "work_function_eV": {"the_layer_alone": 6.47, "with_it": 5.8}, "wavenumbers_cm-1": "809i 35 53 72 74 99 111 142 218 334 353 390 445 474 514 546 590 645 670 711 841 874 900 917 919 1565 2115 2140 2159 2161 2182 2189 2196", "to_the_nearest_spectators_Å": ["H2–F(l) 2.59", "H7–F(l) 2.71", "H4–F(l) 2.91"]}}, "notes": ["The two faces' tops are bound in unlike ways, so their difference includes a change of path.", "In RPBE the reactant lies above the free molecule at this structure, so barriers and rates from that state mean little there."], "notes_on_the_results": {"doubts": ["Si3H8*, with the layer, moves an atom of the slab by about 1.49 Å, so it doesn't simply lie on the face as that was cut.", "H*, with the layer, moves an atom of the slab by about 1.73 Å, so it doesn't simply lie on the face as that was cut.", "SiH3SiH2SiH2*, with the layer, moves an atom of the slab by about 1.39 Å, so it doesn't simply lie on the face as that was cut.", "The top, with the layer, moves an atom of the slab by about 1.46 Å, so it doesn't simply lie on the face as that was cut."]}, "run_times": ["a search for a fragment's layers with the learned potential PET-MAD (113 atoms): 4,293 s on 16 vCPUs (AMD EPYC).", "anneals by molecular dynamics, and relaxations with a learned potential, and not DFT (102 atoms): 101 s on one shared H100.", "relaxations with a learned potential, and not DFT (102 atoms): 2 s on one shared H100.", "rev-vdW-DF2 relaxation of a slab in our DFT code, 5 runs (102 atoms): 96 to 258 s each on 16 vCPUs (AMD EPYC).", "rev-vdW-DF2 single point on a slab in our DFT code, with a search for lower electronic states, 4 runs (102 to 113 atoms): 28 to 371 s each on 16 vCPUs (AMD EPYC, Intel Xeon).", "a search for a fragment's poses with the learned potential PET-MAD (95 atoms): 637 s on 16 vCPUs (AMD EPYC).", "a search for a step's saddles with the learned potential PET-MAD, 2 runs (95 to 113 atoms): 1,404 to 2,214 s each on 16 vCPUs (AMD EPYC, Intel Xeon).", "a search for a fragment's poses among spectators with the learned potential PET-MAD (113 atoms): 1,012 s on 16 vCPUs (AMD EPYC).", "rev-vdW-DF2 search for a saddle and its ends in our DFT code, with the learned potential PET-MAD choosing the steps (113 atoms): 521 s on 16 vCPUs (AMD EPYC).", "r²SCAN+rVV10 single point on a slab in our DFT code, with a search for lower electronic states, 2 runs (102 to 113 atoms): 134 to 175 s each on 16 vCPUs (AMD EPYC, Intel Xeon).", "optB88-vdW single point on a slab in our DFT code, with a search for lower electronic states, 2 runs (102 to 113 atoms): 49 to 61 s each on 16 vCPUs (AMD EPYC, Intel Xeon).", "RPBE single point on a slab in our DFT code, with a search for lower electronic states, 2 runs (102 to 113 atoms): 51 to 95 s each on 16 vCPUs (Intel Xeon).", "rev-vdW-DF2 force constants of an adsorbate by finite differences in our DFT code, 2 runs (113 atoms): 855 to 1,050 s each on 16 vCPUs (Intel Xeon)."]}